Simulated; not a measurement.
{"formula": "C17H15CdNO6", "space_group": "C2/c", "property": "electric field gradients and quadrupole couplings", "method": {"name": "r²SCAN+rVV10", "program": "dft", "known_error": "In our tests on 74 crystals, 83 quadrupole couplings of various elements lay typically 10% from the measured ones, and within 25% four times in five, though small ones can be far off."}, "notes": ["The gradients are for atoms at rest. Vzz is the tensor's principal value of largest size. A coupling is the size of eQVzz/h, for the isotope's tabulated quadrupole moment Q (Stone, IAEA, INDC(NDS)-0833, 2021). A site's number counts its element's sites in the structure's order.", "Our tests had no ²H, and no ¹⁴N in a molecule. Where water or a CH₃, NH₃ or NH₄ group turns, a measured coupling is an average, and can be far smaller.", "The remaining notes are on the crystal's structure and ground state.", "The gap in r²SCAN+rVV10 is typically 20 to 30% too narrow, by our tests."], "caution": "Some of these results are doubtful; see the notes after them.", "values": {"sites": {"N": {"Vzz_1e21_V_per_m2": -6.36, "asymmetry": 0.11, "Vzz_axis": "along b", "isotope": "14N", "quadrupole_coupling_size_MHz": 3.15, "highest_NQR_line_MHz": 2.45}, "H1": {"Vzz_1e21_V_per_m2": 2.92, "asymmetry": 0.02, "isotope": "2H", "quadrupole_coupling_size_MHz": 0.202, "highest_NQR_line_MHz": 0.152}, "H2": {"Vzz_1e21_V_per_m2": 2.7, "asymmetry": 0.08, "isotope": "2H", "quadrupole_coupling_size_MHz": 0.186, "highest_NQR_line_MHz": 0.143}, "H3": {"Vzz_1e21_V_per_m2": 2.69, "asymmetry": 0.06, "isotope": "2H", "quadrupole_coupling_size_MHz": 0.186, "highest_NQR_line_MHz": 0.142}, "H4": {"Vzz_1e21_V_per_m2": 2.62, "asymmetry": 0.07, "isotope": "2H", "quadrupole_coupling_size_MHz": 0.181, "highest_NQR_line_MHz": 0.139}, "H5": {"Vzz_1e21_V_per_m2": 2.59, "asymmetry": 0.06, "isotope": "2H", "quadrupole_coupling_size_MHz": 0.179, "highest_NQR_line_MHz": 0.137}, "H6": {"Vzz_1e21_V_per_m2": 2.9, "asymmetry": 0.04, "isotope": "2H", "quadrupole_coupling_size_MHz": 0.201, "highest_NQR_line_MHz": 0.153}, "H7": {"Vzz_1e21_V_per_m2": 2.76, "asymmetry": 0.06, "isotope": "2H", "quadrupole_coupling_size_MHz": 0.19, "highest_NQR_line_MHz": 0.146}, "H8": {"Vzz_1e21_V_per_m2": 2.84, "asymmetry": 0.06, "isotope": "2H", "quadrupole_coupling_size_MHz": 0.196, "highest_NQR_line_MHz": 0.15}, "Cd": {"Vzz_1e21_V_per_m2": 11.1, "asymmetry": 0.82}, "C1": {"Vzz_1e21_V_per_m2": 2.41, "asymmetry": 0.48}, "C2": {"Vzz_1e21_V_per_m2": 3.76, "asymmetry": 0.21}, "C3": {"Vzz_1e21_V_per_m2": 3.71, "asymmetry": 0.02}, "C4": {"Vzz_1e21_V_per_m2": 4.3, "asymmetry": 0.2}, "C5": {"Vzz_1e21_V_per_m2": 4.26, "asymmetry": 0.16}, "C6": {"Vzz_1e21_V_per_m2": 3.53, "asymmetry": 0.03}, "C7": {"Vzz_1e21_V_per_m2": 2.52, "asymmetry": 0.4}, "C8": {"Vzz_1e21_V_per_m2": 3.15, "asymmetry": 0.86}, "C9": {"Vzz_1e21_V_per_m2": 2.97, "asymmetry": 0.09}, "C10": {"Vzz_1e21_V_per_m2": 3.72, "asymmetry": 0.27}, "O1": {"Vzz_1e21_V_per_m2": -18.1, "asymmetry": 0.81, "isotope": "17O", "quadrupole_coupling_size_MHz": 11.2, "highest_NQR_line_MHz": 3.06}, "O2": {"Vzz_1e21_V_per_m2": -10.5, "asymmetry": 0.8, "isotope": "17O", "quadrupole_coupling_size_MHz": 6.47, "highest_NQR_line_MHz": 1.77}, "O3": {"Vzz_1e21_V_per_m2": -11.6, "asymmetry": 0.59, "isotope": "17O", "quadrupole_coupling_size_MHz": 7.17, "highest_NQR_line_MHz": 2.03}}}, "structure": {"cell": {"a": 10.053, "b": 20.693, "c": 7.569, "beta": 107.81}, "sites": [["N", "4e", 0, 0.2457, 0.25], ["H", "4e", 0, 0.8518, 0.25], ["H", "8f", 0.0226, 0.256, 0.5958], ["H", "8f", 0.0243, 0.453, 0.5953], ["H", "8f", 0.1355, 0.4135, 0.9135], ["H", "8f", 0.1364, 0.2963, 0.9134], ["H", "8f", 0.2048, 0.0295, 0.2151], ["H", "8f", 0.2142, 0.2413, 0.3188], ["H", "8f", 0.2253, 0.1223, 0.3326], ["Cd", "4e", 0, 0.3556, 0.25], ["C", "4e", 0, 0.0396, 0.25], ["C", "4e", 0, 0.1105, 0.25], ["C", "4e", 0, 0.9041, 0.25], ["C", "8f", 0.0213, 0.4118, 0.8545], ["C", "8f", 0.0222, 0.2976, 0.8542], ["C", "8f", 0.1146, 0.0051, 0.2326], ["C", "8f", 0.1157, 0.0621, 0.7342], ["C", "8f", 0.12, 0.2124, 0.2893], ["C", "8f", 0.1244, 0.1458, 0.2925], ["C", "8f", 0.2428, 0.0969, 0.7223], ["O", "8f", 0.0298, 0.3545, 0.5799], ["O", "8f", 0.1619, 0.4363, 0.3128], ["O", "8f", 0.2464, 0.3433, 0.2469]], "relaxed_in": "r²SCAN+rVV10", "starting_structure": "a measured one from the Crystallography Open Database"}, "ground_state": {"method": "r²SCAN+rVV10", "program": "dft", "energy_above_hull_meV_per_atom": 193, "magnetic_order": "none"}, "notes_on_the_results": {"notes": ["By Löwdin's projections, N's p orbital along the axis of Vzz holds 1.58 electrons, and the two across it 1.20 each on average. These counts move charge from anions to cations, so they compare only between sites with like neighbours, and to about 0.03 electron. In our tests such counts followed large changes of a gradient, but not always those of about 10%.", "Where the asymmetry is near 1, Vzz's sign and axis say little."]}, "run_times": {"this_property": ["r²SCAN+rVV10 single point with electric field gradients (80 atoms, 60 k-points): 42 s on 16 vCPUs (Intel Xeon).", "r²SCAN+rVV10 single point (80 atoms, 60 k-points): 49 s on 16 vCPUs (AMD EPYC).", "Together these used 24 vCPU-minutes."]}}